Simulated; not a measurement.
{"formula": "CoNbO4", "space_group": "C2/m", "property": "point defect", "of": {"defect": "interstitial Co"}, "method": {"name": "HSE06 supercell at one k-point, with the atoms held where r²SCAN left them after a search in PBEsol, and corrected for its size", "program": "VASP 6.6.1, with our DFT code for the band gap and the permittivities, and pydefect 0.10.1 for the correction"}, "notes": ["Charges from +3 to +1 were calculated, in a supercell of 96 atoms whose images lie 10.0 Å apart. There, at one mean-value k-point, away from Γ, VASP relaxed twelve defect structures with PBEsol, and then, with r²SCAN, the best at each charge that the defect held. A relaxation stops, often at its first step in the second functional, once it is predicted to gain under 4 meV more in the first or 8 meV in the second, and that gain is counted. One that runs out of steps may have up to 50 meV left. The size correction (after Kumagai and Oba) uses a static permittivity of 8.9 to 18.2 by axis.", "The remaining notes are on the crystal's structure and ground state.", "The gap in r²SCAN is typically 20 to 30% too narrow, by our tests."], "caution": "Some of these results are doubtful; see the notes after them.", "structure": {"cell": {"a": 12.076, "b": 3.794, "c": 6.447, "beta": 107.84}, "sites": [["Co", "4i", 0.2047, 0, 0.3278], ["Nb", "4i", 0.1048, 0, 0.7371], ["O", "4i", 0.0571, 0, 0.3623], ["O", "4i", 0.1438, 0, 0.0272], ["O", "4i", 0.2635, 0, 0.6384], ["O", "4i", 0.3582, 0, 0.3021]], "relaxed_in": "r²SCAN", "starting_structure": "a measured one from the Crystallography Open Database"}, "values": {"stable_charges": null, "transition_levels": null}, "ground_state": {"method": "r²SCAN", "program": "our DFT code", "energy_above_hull_meV_per_atom": 38, "magnetic_order": "none"}, "notes_on_the_results": {"notes": ["VASP then ran HSE06 on two of the defect's structures and on the perfect cell, with the atoms held. Those are the states that were stable in r²SCAN or might become so, with any other spin that lay lowest in PBEsol but that neither of the two could hold, and the hybrid hasn't tested any other charge. The valence-band top is the perfect cell's highest level, moved by r²SCAN's step from its k-point to the true top, and the gap of 3.4 eV is HSE06's by our DFT code.", "Its levels in HSE06 aren't settled, since not every run finished soundly.", "Counting from the valence-band top, the study from r²SCAN's energies, in the same gap, has (+2/+1) at 3.14 eV; (+1/0) not settled. Not all of that study's levels are settled.", "These further numbers aren't settled. HSE06 has only a state at a charge of +1, and so no level.", "Only its likeliest places were calculated, so a lower one may have been missed. The host's Co may turn high-spin beside a defect, which wasn't sought, so lower states may have been missed.", "The remaining notes are on the crystal's structure and ground state.", "Learned potentials relaxed some other structures of this formula and put them higher, and DFT didn't calculate them, so one may still be lower."], "on_the_method": {"known_error": "This sort of defect wasn't checked systematically, but donors' levels deeper than 0.1 eV were 0.3 eV from measured ones on average, and anion vacancies' 0.5 eV."}}, "run_times": {"this_property": ["Our DFT code, r²SCAN single point (12 atoms, 72 k-points): 6 s on 4 vCPUs (AMD EPYC).", "Our DFT code, HSE06 single point with band energies (12 atoms, 135 k-points, bands at 4 k-points): 2.2 min on 16 vCPUs (AMD EPYC).", "Our DFT code, r²SCAN single point with band energies (12 atoms, 128 k-points, bands at 4 k-points): 12 s on 4 vCPUs (AMD EPYC).", "Our DFT code, r²SCAN DFPT Γ-point phonons, permittivity and Born charges with their ground state (12 atoms, 160 k-points, further k-points of its own for the field's response): 1.7 min on 16 vCPUs (AMD EPYC).", "pydefect, finite-size charge corrections, 17 runs: 2 to 3 s each on 4 vCPUs, summing to 41 s.", "Its runs, timed or not, include those on the perfect crystal, and the semilocal search for the defect's structures."]}}